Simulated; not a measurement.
{"formula": "VO(PO4)", "space_group": "Cc", "property": "second-order optical susceptibility", "method": {"name": "r²SCAN perturbation theory to third order, for the electrons at low frequency with the ions held", "program": "The DFT code, with our own scripts for the figures over directions", "known_error": "In our tests on 17 crystals with gaps over 1.5 eV in r²SCAN, a main entry was typically 15% from the one measured with infrared light and at worst 3 times it, in NaNO₂, and small entries were far rougher."}, "notes": ["The response has local fields but no excitons, and keeps r²SCAN's own gap, which is about 2.0 eV on its k-mesh, though a mesh can miss the band edges.", "d is half of χ⁽²⁾, in Voigt's notation with x along a, y along b and z normal to both. Symmetry, and Kleinman's at low frequency, gives the entries that aren't listed, and all change sign in the inverted crystal.", "A powder's d is Kurtz and Perry's root mean square over orientations, which ignores phase matching. The largest d is a size, without its sign.", "Miller's ratio is the powder's d over the cube of the mean linear susceptibility.", "The remaining notes are on the crystal's structure and ground state.", "In our tests on thirteen oxides of pentavalent V, the gap in r²SCAN was from 13% narrower than the measured one to 30% wider, and more often wider."], "structure": {"cell": {"a": 7.241, "b": 6.946, "c": 7.253, "beta": 116.2}, "sites": [["V", "4a", 0, 0.2308, 0], ["P", "4a", 0.2084, 0.3753, 0.7094], ["O", "4a", 0.0482, 0.4936, 0.0433], ["O", "4a", 0.0989, 0.2445, 0.7983], ["O", "4a", 0.1932, 0.1548, 0.1932], ["O", "4a", 0.3059, 0.2461, 0.6056], ["O", "4a", 0.3739, 0.4956, 0.8789]], "relaxed_in": "r²SCAN", "starting_structure": "a calculated one from the Materials Project"}, "values": {"powder_d_pm_per_V": 12.1, "largest_d_with_pump_and_harmonic_polarised_alike_pm_per_V": 20.6, "light_polarised_for_that_d": "at θ = 81° from z and φ = 0° from x", "d_pm_per_V": {"d11": -19.8, "d33": -16.2, "d31": -3.77, "d32": -3.34, "d13": 3.23, "d12": -2.14}, "refractive_indices_for_light_polarised": {"at θ = 28° from z and φ = 0° from x": 1.974, "along b": 2.069, "at θ = 62° from z and φ = 180° from x": 2.137}, "miller_ratio_pm_per_V": 0.354}, "ground_state": {"method": "r²SCAN", "program": "dft", "energy_above_hull_meV_per_atom": 0, "magnetic_order": "none"}, "run_times": {"this_property": ["r²SCAN DFPT Raman tensors and χ⁽²⁾ with their ground state (14 atoms, 100 k-points, further k-points of its own for the field's response): 84 s on 16 vCPUs (AMD EPYC)."]}}